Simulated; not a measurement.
{"formula": "MoIr2", "space_group": "Cmcm", "property": "optical response and colour of a metal", "method": {"name": "r²SCAN", "program": "dft", "known_error": "In our tests on 21 metals, its reflectance near 633 nm missed the measured one by 4 percentage points in the median, but by 19 to 28 in copper, TiN and AuAl₂, and in an earlier test by 38 in VN."}, "notes": ["The spectrum is that of independent particles, without local fields or spin–orbit coupling. The free electrons' damping isn't calculated, but taken as 0.1 eV. The transitions between bands are smeared by 0.1 eV, and their lifetimes, which would smooth peaks and dips, are left out.", "A reflectance is a flat surface's at normal incidence, and the colour is that of its mirror reflection in daylight. They and ε are means over polarisations. The film is free-standing and has that mean ε, and the sunlight is AM1.5G. The sphere is far smaller than the wavelength, and a value for a range is a mean over photon energy.", "The lowest plasmon is taken as the first energy at which ε₁ rises through zero with an ε₂ under 2, or under 5 if that zero is sharp."], "caution": "The crystal's structure or ground state is in some doubt; see the notes after the results.", "values": {"unscreened_plasma_energy_of_free_electrons_eV": 6.04, "least_unscreened_plasma_energy_over_polarisations_eV": 4.53, "polarisation_of_plasmon_and_onset": "along a", "lowest_plasmon_eV": null, "interband_onset_eV": null, "reflectance_percent": {"450 nm": 63, "550 nm": 62, "633 nm": 61, "650 nm": 61}, "permittivity_at_633_nm": {"ε1": 11, "ε2": 39}, "interband_ε2": {"0.5 eV": 50, "0.75 eV": 29, "1 eV": 31, "1.25 eV": 36, "1.5 eV": 37, "2 eV": 39, "3 eV": 33, "5 eV": 14}, "colour_CIELAB": {"L*": 83, "a*": -1, "b*": -1, "C*": 1}, "sunlight_absorbed_by_an_opaque_piece_percent": 36, "daylight_through_a_10_nm_film_percent": 10, "width_of_hyperbolic_range_eV": 0.0, "absorption_of_a_small_sphere_in_water_um2_per_um3": {"400 to 700 nm": 6.6, "700 to 1350 nm": 3.4}, "mean_interband_ε2_from_800_to_2500_nm": 34}, "structure": {"cell": {"a": 2.76, "b": 14.374, "c": 4.388}, "sites": [["Mo", "4c", 0, 0.1114, 0.25], ["Ir", "4c", 0, 0.444, 0.25], ["Ir", "4c", 0, 0.7765, 0.25]], "relaxed_in": "r²SCAN", "starting_structure": "a calculated one from the Alexandria database"}, "ground_state": {"method": "r²SCAN", "program": "dft", "energy_above_hull_meV_per_atom": 12, "magnetic_order": "none"}, "notes_on_the_results": {"notes": ["The free electrons' plasma energy is 6.04 eV (7.3 along a, 4.5 along b and 5.9 along c). The plasmon is given for light polarised along a, where the crystal conducts best. That polarisation's ε₁ first rises through zero at 1.22 eV, but with an ε₂ of 29 that is too damped to count as a plasmon. That polarisation has no plasmon up to 24 eV.", "Up to 8 eV, the mean ε₂ of the transitions between bands has a local peak of 40 at 2.4 eV. For light polarised along a, the ε₂ of the transitions between bands is already over 1 at 0.3 eV, the lowest energy that is looked at, so no onset is given.", "At 633 nm, depending on the polarisation, it reflects 59% along a, 59% along b and 64% along c, a contrast of 5 points.", "The absorption of a small sphere of it in water has no strong, clear peak between 0.5 and 5 eV, but rises to 32 μm² per μm³ by 5 eV. The sphere's plasmon needs ε₁ near −3.5 and a small ε₂.", "From 2.40 eV to 3.28 eV, ε₁ is negative for one polarisation and positive for another, and that is the widest of several such stretches. But to count as hyperbolic it has to be larger in size than ε₂ in both, and no such range is 0.05 eV wide. Within that stretch it comes nearest at 3.04 eV, where ε is 1.9 + 35i along a, 4.4 + 35i along b and −4.0 + 31i along c.", "The remaining notes are on the crystal's structure and ground state.", "The crystal lies 12 meV per atom above another structure of this formula, one from Alexandria in space group Pnma."]}, "run_times": {"this_property": ["r²SCAN single point with independent-particle optics (6 atoms, 864 k-points, 432-point k-mesh for the optics, 109 bands, k·p interpolation between the k-points): 51 s on 4 vCPUs (AMD EPYC)."]}}